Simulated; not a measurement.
{"formula": "PdS2", "space_group": "Pbca", "property": "the gap in a hybrid that is tuned to an exact condition in this crystal", "method": {"name": "an optimally tuned hybrid, starting from the crystal as relaxed in r²SCAN", "program": "Our DFT code; Quantum ESPRESSO 7.5 and the patched development version 8.0dev_s227 for the tuning; Wannier90 4.0.3", "run_in": "an optimally tuned hybrid with spin–orbit coupling", "in_general": "It is a PBE-based variant of Wing et al.'s hybrid (arXiv:2012.03278). Exact exchange has a share 1/ε∞ at long range. At short range it is tuned until removing an electron from a valence Wannier function costs its level's depth. Elements beyond Ni bring spin–orbit coupling. On 16 simple solids' measured cells, ours missed measured gaps by 0.13 eV on average, 0.4 at worst, allowing for omitted zero-point motion. Quantum ESPRESSO gives the energies, Wannier90 the function, pydefect the images' term and our DFT code the bands. Our own scripts find the share and the function's level and spread, and take spin–orbit coupling and off-mesh edges from a simpler hybrid.", "caveats": ["With r²SCAN's permittivity in place of a hybrid's, this version's gaps lay 0.1 eV under the published method's on average in 16 solids, and 0.3 eV under at most."]}, "notes": ["The crystal as relaxed in r²SCAN was calculated, with no atom moved, in a hybrid based on PBE whose share of exact exchange changes smoothly with the distance between electrons, from one value to another, and is half-way at 1.3 Å. That distance, set by a range parameter of 0.2 per bohr, is held fixed. Quantum ESPRESSO and Wannier90 tuned the share, and our DFT code gave the bands."], "caution": "Some of these results are doubtful; see the notes after them.", "values": {"band_gap_by_the_optimally_tuned_hybrid_in_eV": 1.12, "excess_of_the_least_direct_gap_over_the_band_gap_by_the_optimally_tuned_hybrid_in_eV": 0.82, "tuned_share_of_exact_exchange_at_short_range_in_%": 21.4, "spread_of_the_Wannier_function_that_it's_tuned_on_in_Å²": 2.52}, "structure": {"cell": {"a": 5.48, "b": 5.568, "c": 7.89}, "sites": [["Pd", "4a", 0, 0, 0], ["S", "8c", 0.1048, 0.1106, 0.4213]], "relaxed_in": "r²SCAN", "starting_structure": "a measured one from the Crystallography Open Database"}, "notes_on_the_results": {"notes": ["At long range the share is 8.9%, the inverse of the electronic permittivity, which by perturbation theory in r²SCAN is 11.2, the mean of the principal values 5.3, 14.0 and 14.2. One share is a rough description of screening that differs so much by direction.", "The share at short range was tuned on a Wannier function of the topmost isolated valence bands (9 per formula unit). Of the functions nearest to S, which make up 66% of the levels near the valence top, it had the highest mean level in a first trial. Its centre is at S, and its spread is 2.52 Å². The functions nearest to Pd make up 34%, and tuning on one of them could move the gap by a few tenths of an eV or more.", "In exact theory, taking an electron out of the highest filled level costs just that level's depth. A solid's bands are too spread out to show whether a hybrid obeys this, so it is asked of the function. In a cell of 48 atoms, with 0.20 eV added for the hole's periodic images, taking the electron out cost 0.03 eV more than the depth at a share of 20%, and 0.05 eV less than the depth at a share of 24%. A straight line through those gives the tuned share, 21.4%. An error of a tenth in the images' term would move that by 1.0 points.", "Band gap in the tuned hybrid, with spin–orbit coupling: 1.12 eV, indirect, from Γ to a point near k = (0.4, 0.46, 0). The least direct gap is 1.93 eV, at a point near k = (0.27, 0.01, 0). Without the coupling the band gap is the same. The change that the coupling makes was found on a coarser k-mesh. Here k is in the reciprocal axes of the conventional cell."]}, "run_times": {"this_calculation": ["Our DFT code, r²SCAN DFPT permittivity and Born charges with their ground state (12 atoms, 96 k-points, 384-point k-mesh for the field's response in a reduced basis): 2.3 min on 16 vCPUs (AMD EPYC).", "pydefect, image-charge correction: 2 s on 4 vCPUs (AMD EPYC).", "Our DFT code, PBE-based global hybrid single point, 2 runs (12 atoms): 11 s (24 k-points) and 75 s (64 k-points) on 16 vCPUs (AMD EPYC).", "Our DFT code, PBE-based global hybrid single point with band energies, 2 runs (12 atoms): 41 s (24 k-points, bands at 7 k-points) and 2.8 min (64 k-points, bands at 5 k-points) on 16 vCPUs (AMD EPYC).", "Our DFT code, range-separated hybrid single point, 2 runs (12 atoms): 21 s (24 k-points) and 37 s (64 k-points) on 16 vCPUs (AMD EPYC).", "Our DFT code, r²SCAN+SOC single point with band energies (12 atoms, 72 k-points, with a search for the band edges over many further k-points): 5.3 min on 16 vCPUs (Intel Xeon).", "Our DFT code, PBE-based global hybrid+SOC single point with band energies (12 atoms, 24 k-points, bands at 2 k-points): 3.2 min on 16 vCPUs (AMD EPYC)."]}}